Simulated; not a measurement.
{"formula": "InN", "space_group": "P6_3mc", "property": "a dopant's or impurity's charge states, levels and formation energy", "of": {"defect": "Cu on In's site"}, "series": ["Guests on In's site in InN (P6_3mc)", "Cu on In's site in different crystals"], "results": {"r²SCAN": {"method": {"name": "r²SCAN supercell at one k-point, searched from several starting structures in PBEsol, corrected for its size, and set against HSE06's band edges, with the energies of the states that are stable or nearly so from a larger supercell of 140 atoms at four k-points", "program": "VASP 6.6.1 for the supercells and the alignment of the band edges, and our DFT code for the host's permittivities, gap in HSE06 and competing phases, with our own scripts for the search, the relaxations and the size correction", "known_error": "As it's run here, against 45 measured levels of 3d metals on a site (19 in Si or Ge), this method was 0.21 eV off on average, or 17% of the gap (101% at worst), and mostly too high, where guessing mid-gap is 24% off. Any that it didn't find in the gap (8) count as at its edge. That missed our pass mark, since it often mistook the change from one guest to another. As it's run here, 30 levels of 3d metals were 0.19 eV from measured ones on average, or 22% of their mean depth, and mostly too high. Any that it didn't find in the gap (1) count as at its edge. For impurities of all sorts it missed our pass mark in Ge, since it lacked over a fifth of the levels and it often mistook the change from one guest to another: 29 levels were 24% of the gap off on average, and mostly too high. The tests of the method as it's run here weren't blind: the calculation, and our rules for which values count, were refined after results on those cases had been seen, though nothing was fitted to them. With earlier builds and no larger supercell, a blind test passed our mark on 28 levels of Ti to Cu, nearly all in tetrahedral semiconductors, whose depths were 0.18 eV from measured ones on average (21% of the mean depth), though both in gaps of over 3.5 eV were 0.8 eV too high. Formation energies were checked only for 8 interstitial 3d metals in Si, and were 0.43 eV (16%) from measured ones on average, and mostly too low.", "formation_energies": "They are VASP's, all shifted by under 0.01 eV, which is our DFT code's difference from it on single points at a charge of +1, each with its own elements. That is because VASP's PAW files here are lighter. At a charge of +2 the shifted energy still lies about 0.11 eV above our DFT code's."}, "values": {"host_band_gap_in_HSE06_eV": 0.68, "stable_charges": [2, 1, 0], "transition_levels": [{"charges": "+2/+1"}, {"charges": "+1/0", "above_valence_band_eV": 0.62, "below_conduction_band_eV": 0.06}], "formation_energy_with_fermi_level_at_valence_band_top_eV": {"+2": 2.7, "+1": 3.04, "0": 3.66, "-1": 4.83}, "formation_energy_with_fermi_level_in_mid_gap_eV": 3.38, "growth_for_these_energies": {"chemical_potentials_from_elements_at_0_K_eV": {"Cu": -0.23, "In": 0.0}, "in_equilibrium_with": ["elemental In", "solid CuIn₂ (structure by analogy)"]}, "unpaired_electrons": {"+2": 0, "+1": 3, "0": 2}}, "bader_charges": {"method": "Bader's partition of r²SCAN's density in our DFT code, on VASP's structures and spins, in units of e. They are usually much smaller than formal charges.", "by_the_cell's_charge": {"+2": {"guest": 0.81, "atom_that_it_replaces": 1.55, "nearest_neighbours": [{"element": "N", "count": 3, "mean_charge": -1.06, "in_the_perfect_crystal": -1.55}]}, "+1": {"guest": 1.09, "atom_that_it_replaces": 1.55, "nearest_neighbours": [{"element": "N", "count": 4, "mean_charge": -1.37, "in_the_perfect_crystal": -1.55}]}, "0": {"guest": 1.05, "atom_that_it_replaces": 1.55, "nearest_neighbours": [{"element": "N", "count": 4, "mean_charge": -1.43, "in_the_perfect_crystal": -1.55}]}}}, "second_code": {"method": "Our DFT code repeated the stable states in r²SCAN as single points on VASP's structures and spins, with its own PAW files and its own energies of the elements. It then searched each for a lower electronic state, with the spin free and the atoms held. The structures, the band edges, any change in a larger supercell and any hydrogen-like estimate are taken from the first calculation, so those aren't checked.", "levels_above_valence_band": {"(+2/+1)": {"dft_eV": 0.45, "difference_as_percent_of_the_gap": 16.8}, "(+1/0)": {"VASP_eV": 0.62, "dft_eV": 0.64, "difference_as_percent_of_the_gap": 2.2}}, "formation_energy_from_the_elements_in_mid_gap": {"VASP_eV": 3.14, "dft_eV": 3.14, "difference_as_percent": 0.0}, "search_by_charge": {"+2": "It found no state more than 0.05 eV lower.", "+1": "It found no state more than 0.05 eV lower.", "0": "It found no state more than 0.05 eV lower."}}}, "HSE06": {"method": {"name": "HSE06 supercell at one k-point, with the atoms relaxed from where r²SCAN left them after a search in PBEsol, and also from where the other hybrid did, and corrected for its size, with r²SCAN's changes of energy in a larger supercell of 140 atoms at four k-points", "program": "Our DFT code, after the semilocal runs in VASP 6.6.1, with our own scripts for the search, the relaxations and the size correction", "known_error": "As it's run here, against 45 measured levels of 3d metals on a site (19 in Si or Ge), this method was 0.18 eV off on average, or 16% of the gap (101% at worst), where guessing mid-gap is 24% off. Any that it didn't find in the gap (7) count as at its edge. That missed our pass mark, since it often mistook the change from one guest to another. As it's run here, 30 levels of 3d metals were 0.18 eV from measured ones on average, or 21% of their mean depth. Any that it didn't find in the gap (5) count as at its edge. For impurities of all sorts it missed our pass mark in Ge, since it lacked over a fifth of the levels and it often mistook the change from one guest to another: 30 levels were 24% of the gap off on average, and mostly too high. The tests of the method as it's run here weren't blind: the calculation, and our rules for which values count, were refined after results on those cases had been seen, though nothing was fitted to them."}, "values": {"host_band_gap_eV": 0.68, "stable_charges": [2, 0], "further_charges_may_be_stable": true, "transition_levels": [{"charges": "+2/0", "above_valence_band_eV": 0.65, "below_conduction_band_eV": 0.03}]}}, "DD-RSH-CAM": {"method": {"name": "DD-RSH-CAM supercell at one k-point, with the atoms relaxed from where r²SCAN left them after a search in PBEsol, and also from where the other hybrid did, and corrected for its size, with r²SCAN's changes of energy in a larger supercell of 140 atoms at four k-points", "program": "Our DFT code, after the semilocal runs in VASP 6.6.1, with our own scripts for the search, the relaxations and the size correction", "known_error": "As it's run here, against 42 measured levels of 3d metals on a site (19 in Si or Ge), this method was 0.23 eV off on average, or 19% of the gap (89% at worst), where guessing mid-gap is 24% off. Any that it didn't find in the gap (7) count as at its edge. That missed our pass mark, since it often mistook the change from one guest to another. It gave no value for 3 more. As it's run here, 27 levels of 3d metals were 0.44 eV from measured ones on average, or 51% of their mean depth. We count that as a miss. Any that it didn't find in the gap (7) count as at its edge. It gave no value for 3 more, which may be the harder ones. For impurities of all sorts it missed our pass mark in Ge, since it lacked over a fifth of the levels and it often mistook the change from one guest to another: 30 levels were 23% of the gap off on average, and mostly too high. The tests of the method as it's run here weren't blind: the calculation, and our rules for which values count, were refined after results on those cases had been seen, though nothing was fitted to them."}, "values": {"host_band_gap_eV": 0.68, "stable_charges": [2, 0], "further_charges_may_be_stable": true, "transition_levels": [{"charges": "+2/0", "above_valence_band_eV": 0.61, "below_conduction_band_eV": 0.07}]}}}, "formation_energy_from_the_elements_in_mid_gap": {"about": "The guest comes from its element at 0 K, and any atom that it replaces returns to its own, so no compound limits their chemical potentials. The Fermi level is in the middle of HSE06's gap, and each method has its own lowest charge there. The elements have r²SCAN's structures and magnetic orders in each method, but for weak moments and moves worth under 0.05 eV, and any change that r²SCAN found in a larger supercell is added in each. Unless it's noted otherwise, the r²SCAN and rev-vdW-DF2 values are VASP's, shifted by our DFT code's difference from it on single points in r²SCAN. The HSE06 value comes from the same code and supercells as its levels, with no dispersion forces. The rev-vdW-DF2 value comes from single points in VASP on r²SCAN's structures and spins, at each charge within 0.5 eV of the lowest in r²SCAN. HSE06's and rev-vdW-DF2's formation energies haven't been checked against measurements. The charge in mid-gap is +1 in r²SCAN, +2 in HSE06, +2 in rev-vdW-DF2.", "r²SCAN": {"program": "VASP, shifted towards our DFT code", "charge": 1, "energy_eV": 3.14}, "HSE06": {"program": "our DFT code", "charge": 2, "energy_eV": 3.06, "by_charge_with_fermi_level_at_valence_band_top_eV": {"+2": 2.38, "0": 3.67}}, "rev-vdW-DF2": {"program": "VASP, shifted towards our DFT code", "charge": 2, "energy_eV": 2.61}, "agreement": {"on_the_sign": "they agree", "spread_eV": 0.53, "spread_as_percent_of_the_mean_size": 18}}, "explaining_quantities": {"about": "These are for the first supercell, and the charges that came out stable, except those whose energy is only an estimate. Each functional relaxes from the last one's structure, and stops once it's predicted to gain under 8 meV more (16 in r²SCAN, after its first step), so distances may be a few hundredths of an Å off its own minimum, or still the last one's. One k-point can split bonds that should be equal, by as much as 6% for a soft centre in a narrow gap, and so a splitting of that size doesn't show a real distortion. A guest's move off its site may be false too. Orbitals are Kohn–Sham ones at the supercell's one k-point, which misses the band edges, and count from that functional's own valence-band top with no correction for the cell's charge, so they aren't transition levels. The nearest atoms needn't all be bonded.", "host_band_edges_on_r²SCAN's_structure_with_the_mean_potentials_aligned": {"r²SCAN": {"valence_band_top_eV": 0.0, "conduction_band_bottom_eV": 0.08}, "HSE06": {"valence_band_top_eV": -0.49, "conduction_band_bottom_eV": 0.19}}, "host_static_permittivity_in_HSE06_principal_values": [12.0, 12.0, 13.5], "r²SCAN": {"moments_and_shares": "within VASP's atomic spheres", "nearest_atoms_of_the_replaced_atom_Å": {"N": [2.16, 2.16, 2.16, 2.17]}, "by_charge": {"+2": {"nearest_atoms_Å": {"N": [1.8, 1.89, 1.89, 2.72]}, "guest_off_its_site_Å": 0.75, "largest_move_of_a_host_atom_Å": 2.39, "the_cell's_moment_μB": 0, "highest_filled_orbital": {"eV": -0.04, "percent_on_the_guest": 5}, "lowest_empty_orbital": {"eV": 0.9, "percent_on_the_guest": 13}}, "+1": {"nearest_atoms_Å": {"N": [1.97, 1.99, 1.99, 1.99]}, "guest_off_its_site_Å": 0.01, "largest_move_of_a_host_atom_Å": 0.19, "the_cell's_moment_μB": 3, "moment_on_the_guest_μB": 0.8, "highest_filled_orbital": {"eV": -0.13, "percent_on_the_guest": 3}, "lowest_empty_orbital": {"eV": 0.17, "percent_on_the_guest": 37}}, "0": {"nearest_atoms_Å": {"N": [2.0, 2.0, 2.01, 2.01]}, "guest_off_its_site_Å": 0.03, "largest_move_of_a_host_atom_Å": 0.18, "the_cell's_moment_μB": 2, "moment_on_the_guest_μB": 0.73, "highest_filled_orbital": {"eV": 0.11, "percent_on_the_guest": 38}, "lowest_empty_orbital": {"eV": 0.6, "percent_on_the_guest": 46}}}}, "HSE06": {"moments_and_shares": "Hirshfeld's and Voronoi's, in our DFT code", "nearest_atoms_of_the_replaced_atom_Å": {"N": [2.16, 2.16, 2.16, 2.17]}, "by_charge": {"+2": {"nearest_atoms_Å": {"N": [1.87, 1.88, 1.89, 2.72]}, "guest_off_its_site_Å": 0.88, "largest_move_of_a_host_atom_Å": 2.33, "the_cell's_moment_μB": 0, "highest_filled_orbital": {"eV": 0.25, "percent_on_the_guest": 4}, "lowest_empty_orbital": {"eV": 1.94, "percent_on_the_guest": 5}}, "0": {"nearest_atoms_Å": {"N": [1.97, 1.98, 1.99, 2.85]}, "guest_off_its_site_Å": 0.43, "largest_move_of_a_host_atom_Å": 0.26, "the_cell's_moment_μB": 2, "moment_on_the_guest_μB": 0.68, "highest_filled_orbital": {"eV": -0.16, "percent_on_the_guest": 2}, "lowest_empty_orbital": {"eV": 1.53, "percent_on_the_guest": 7}}}}, "DD-RSH-CAM": {"moments_and_shares": "Hirshfeld's and Voronoi's, in our DFT code", "nearest_atoms_of_the_replaced_atom_Å": {"N": [2.16, 2.16, 2.16, 2.17]}, "by_charge": {"+2": {"nearest_atoms_Å": {"N": [1.88, 1.89, 1.93, 2.85]}, "guest_off_its_site_Å": 0.82, "largest_move_of_a_host_atom_Å": 2.42, "the_cell's_moment_μB": 0, "moment_on_the_guest_μB": 0.72, "highest_filled_orbital": {"eV": 0.3, "percent_on_the_guest": 3}, "lowest_empty_orbital": {"eV": 2.18, "percent_on_the_guest": 1}}, "0": {"nearest_atoms_Å": {"N": [1.97, 1.99, 2.0, 2.87]}, "guest_off_its_site_Å": 0.42, "largest_move_of_a_host_atom_Å": 0.29, "the_cell's_moment_μB": 2, "moment_on_the_guest_μB": 0.89, "highest_filled_orbital": {"eV": -0.19, "percent_on_the_guest": 1}, "lowest_empty_orbital": {"eV": 1.97, "percent_on_the_guest": 4}}}}}, "structure": {"host": {"relaxed_in": "r²SCAN", "relaxed_by": "our DFT code", "cell": {"a": 3.547, "c": 5.722}, "sites": [["In", "2b", "1/3", "2/3", 0], ["N", "2b", "1/3", "2/3", 0.3794]], "starting_structure": "a measured one from the Crystallography Open Database"}, "defect_in_r²SCAN": {"supercell_vectors_Å": [[10.642, 0.0, 0.0], [5.321, 9.217, 0.0], [0.0, 0.0, 11.444]], "the_16_nearest_atoms_from_the_guest_by_charge_Å": {"+2": [["N", 0.92, -0.48, 1.48], ["N", -1.3, -1.33, -0.33], ["N", 0.49, 1.8, -0.32], ["N", 0.61, -0.36, 2.62], ["In", 0.53, 1.73, -2.49], ["In", -3.05, -0.3, 0.39], ["In", -1.29, 2.79, 0.39], ["In", -1.25, -1.36, -2.49], ["N", 0.57, -0.35, -3.11], ["N", -3.06, 1.75, -0.27], ["In", 2.32, -1.37, -2.33], ["In", 2.28, 2.73, 0.38], ["In", -1.22, -3.35, 0.38], ["N", -1.28, 2.75, 2.57], ["N", -3.02, -0.3, 2.57], ["In", 0.51, 2.02, 3.4]], "+1": [["N", 0.01, -0.01, 1.97], ["N", 0.02, 1.88, -0.64], ["N", 1.64, -0.93, -0.62], ["N", -1.63, -0.94, -0.63], ["In", 0.0, 2.03, 2.79], ["In", -1.77, -1.03, 2.8], ["In", 1.77, -1.03, 2.8], ["In", 1.74, -1.01, -2.84], ["In", 0.0, 2.01, -2.84], ["In", -1.74, -1.01, -2.84], ["In", -3.52, 0.02, -0.01], ["In", -1.76, 3.05, -0.01], ["In", -1.74, -3.06, -0.01], ["In", 1.76, -3.06, -0.01], ["In", 1.79, 3.04, -0.01], ["In", 3.54, 0.02, 0.0]], "0": [["N", -0.04, 0.02, 2.0], ["N", -0.04, 1.9, -0.6], ["N", 1.62, -1.0, -0.64], ["N", -1.66, -0.96, -0.62], ["In", 1.71, -1.02, 2.79], ["In", -0.04, 1.99, -2.8], ["In", 1.72, -1.04, -2.82], ["In", -0.04, 2.04, 2.81], ["In", -1.79, -1.02, 2.8], ["In", 3.48, -0.02, -0.01], ["In", -1.77, -1.03, -2.82], ["In", 1.73, 3.04, 0.01], ["In", 1.73, -3.07, -0.01], ["In", -3.53, 0.0, 0.0], ["In", -1.77, -3.06, 0.0], ["In", -1.8, 3.05, 0.0]]}}}, "notes": {"on all the methods": ["Charges from +2 to −4 were calculated, in a supercell of 72 atoms whose images lie 10.6 Å apart. There, at one mean-value k-point, away from Γ, VASP relaxed 59 defect structures with PBEsol, and then, with r²SCAN, the best at each charge that the defect held. A relaxation stops, often at its first step in the second functional, once it is predicted to gain under 4 meV more in the first or 8 meV in the second (16 after its first step), and that gain is counted. One that runs out of steps may have up to 50 meV left. The size correction (after Kumagai and Oba) uses a static permittivity of 12.0 to 13.5 by axis, from our DFT code's perturbation theory with HSE06. That permittivity may not be converged. Of the structures in PBEsol, 24 began from random distortions, at charges of +2, +1, 0 and −1. Where PBEsol left other forms near the best there, the lowest few were relaxed in r²SCAN too. Last, four in PBEsol began from the best structure of a nearby charge. That stage found no clearly lower state that is counted.", "Only the nearest neighbours are listed, so longer bonds may be left out.", "Every value leaves out spin–orbit coupling.", "The host was relaxed with its symmetry kept. On a coarser k-mesh that both codes took, VASP's gap with the supercell's PAW files differs from our DFT code's in HSE06 by −0.010 eV (−1.4%), and in DD-RSH-CAM by +0.002 eV (+0.3%).", "DD-RSH-CAM's share of exact exchange comes from the electronic permittivity in HSE06, since r²SCAN nearly closes the gap, and wasn't made self-consistent. Fitted to the screening in the random-phase approximation on r²SCAN's bands, its inverse range is 1.35 Å⁻¹.", "The search can still miss a lower structure. In 91 settled defects of a random sample, twelve further random starting structures at each charge that they held lowered the least energy at some Fermi level by over 0.1 eV in 11, in r²SCAN's first supercell. The median of those falls was 0.4 eV (17% of the gap), and the largest 1.9 eV. Counting unstable charges too, 27 of 424 states fell by over 0.1 eV. This record's values include no such further random structures.", "To scale any error here, 0.1 eV is 15% of this crystal's gap in HSE06. The tests and other runs of ours that the methods' notes cite mostly used earlier builds of the programs."], "on r²SCAN": ["Aligned by the mean electrostatic potential, HSE06's valence-band top lies 0.49 eV below r²SCAN's, and its conduction-band bottom 0.11 eV above r²SCAN's, whose gap is 0.08 eV with the supercell's settings. Unless it is said below, a deep level stays put while those edges move, so its depth changes by that edge's shift.", "With r²SCAN, VASP also relaxed the states that are stable or nearly so in a larger supercell, of 140 atoms whose images lie 13.6 Å apart, and corrected them likewise. That changed their energies by +0.10 eV at +2, −0.04 eV at +1, +0.12 eV at +1 with the electron trapped and +0.10 eV at 0. In that cell they and the perfect crystal were last relaxed with four k-points in place of one, which by itself changed their energies by up to 0.04 eV, except that a state with a trapped or a widely spread carrier kept one, and takes that change from a state without it. In the larger cell the electron gains nothing by trapping itself. The results include those changes, while the structures are the first cell's. Any other charge takes the change of the nearest one that was repeated without a trapped carrier. Counting from the valence-band top, the first cell alone gave (+2/0) at 0.48 eV. A still larger cell might move (+2/+1) and (+1/0) by up to as much again, either way.", "No negative state was found to be stable in the gap (though the crossing (0/−1) lies only 0.49 eV inside the conduction band).", "At a charge of 0, with two unpaired electrons and 42% of the atoms' spin on one Cu, it has 4 N at 2.00 Å, where In had 4 N at 2.16 Å. At a charge of +1, with three unpaired electrons and 32% of the atoms' spin on one Cu, it has 4 N at 1.98 Å, where In had 4 N at 2.16 Å. At a charge of +2, it has 3 N at 1.80 to 1.89 Å, where In had 4 N at 2.16 Å (of which 1 N is now 2.72 Å away), and lies 0.7 Å off the site, and one N atom has moved 2.4 Å off its site, and two N have formed a bond of 1.20 Å.", "By these energies the crystal can't form from N₂ at 1000 K and 1 bar (−1.03 eV for N), so the growth that needs the least of that gas is taken, whether or not it is the best.", "Where Cu has a partly filled d or f shell, its levels are less sure, since r²SCAN misplaces such a shell.", "With the Fermi level at the valence-band top, the formation energy is 6.86 eV at a charge of −2 and 12.28 eV at −4. By these runs those charges are never stable, and in a larger cell the defect may not keep them.", "The level (+2/+1) lies inside r²SCAN's own valence band, and would leave the gap if it moved with that edge to HSE06's.", "The chemical potentials rest on energies at 0 K in r²SCAN, by our DFT code, of the elements, the host and any competing phases, each relaxed within its symmetry and searched for lower magnetic states in small cells. Those phases were picked from lists of known and predicted crystals by earlier calculations and learned potentials' estimates, so one may have been missed. Unmeasured cells that seem to be only the host with a little of the guest weren't counted.", "The potentials depend on a compound of which our lists have no measured structure. If it isn't really so stable, the defect would usually cost less."], "on HSE06": ["Our DFT code then relaxed the perfect cell and nine of the defect's structures in HSE06, on the same lattice. The perfect cell's atoms hardly moved. The valence-band top and the gap of 0.68 eV are HSE06's by our DFT code for the crystal's own cell, whose atoms were relaxed likewise, but on a k-mesh and with its symmetry kept. That hardly changed the gap.", "At each structure's end our DFT code searched for a lower electronic state, with the net spin free. The atoms were held in that search, so it can miss a state that is lower only once they have moved. For the states that count it found none more than 0.03 eV lower.", "At a charge of +2 the defect was also relaxed from the structure and spin that it has in DD-RSH-CAM, which gave no clearly lower state that it holds tightly. At a charge of 0 the defect was also relaxed from the structure and spin that it has in DD-RSH-CAM, which gave the state that counts, whose gain on relaxing is from there.", "With r²SCAN, VASP also relaxed the states that are stable or nearly so in a larger supercell, of 140 atoms whose images lie 13.6 Å apart, and corrected them likewise. That changed their energies by +0.10 eV at +2, −0.04 eV at +1 and +0.10 eV at 0. In that cell they and the perfect crystal were last relaxed with four k-points in place of one, which by itself changed their energies by up to 0.04 eV, except that a state with a trapped or a widely spread carrier kept one, and takes that change from a state without it. In the larger cell the electron gains nothing by trapping itself. HSE06 wasn't run in that cell, and its energies at those charges are given the same changes. A still larger cell might move a level by up to as much again, either way. Any other charge takes the change of the nearest one that was repeated without a trapped carrier. Where its own electron is spread and not trapped, that state takes the change of the one without it.", "As the Fermi level rises through the gap, the defect's charge goes from +2 to 0. (+2/0) lies 0.65 eV above the valence-band top and 0.03 eV below the conduction-band bottom. It takes more than one electron at once, but there the charge +1 lies 0.01 eV higher by a hydrogen-like estimate, so near that a negative U isn't shown. No negative state was found to be stable in the gap (though the crossing (0/−1) lies only 0.08 eV inside the conduction band).", "Counting from the valence-band top, the study from r²SCAN's energies, in the same gap, has (+2/+1) at 0.34 eV; (+1/0) at 0.62 eV.", "At a charge of 0, with two unpaired electrons and 69% of the atoms' spin on one N and one Cu, it has 3 N at 1.98 Å, where In had 4 N at 2.16 Å (of which 1 N is now 2.85 Å away), and lies 0.4 Å off the site. At a charge of +2, it has 3 N at 1.88 Å, where In had 4 N at 2.16 Å (of which 1 N is now 2.72 Å away), and lies 0.9 Å off the site, and one N atom has moved 2.3 Å off its site, and two N have formed a bond of 1.14 Å.", "In HSE06 some of the charge is in a band at a charge of −4, so that state is left out.", "The defect's own relaxation in HSE06 gained 0.18 eV at +2, 0.04 eV at +1, 0.02 eV at 0, 0.03 eV at −1 and 0.08 eV at −2.", "Where Cu has a partly filled d or f shell, its levels are less sure, since its starting structures and spins come from semilocal functionals, and a hybrid too can misplace such a shell.", "A charge of +1 came out stable in r²SCAN, and here its energy is only an estimate, so the level that skips it may be false.", "The search can miss holes that are trapped on separate anions, and the hybrid was given a further start for them only where its notes say so, on one choice of atoms. So a state with several holes may lie lower than any here, by some tenths of an eV or more, which would move or add levels on the valence band's side."], "on DD-RSH-CAM": ["Our DFT code then relaxed the perfect cell and nine of the defect's structures in DD-RSH-CAM, on the same lattice. The perfect cell's atoms hardly moved. The valence-band top and the gap of 0.68 eV are DD-RSH-CAM's by our DFT code for the crystal's own cell, whose atoms were relaxed likewise, but on a k-mesh and with its symmetry kept. That hardly changed the gap. DD-RSH-CAM's share of exact exchange falls from 100% at short range to 14% at long range, which is the inverse of the crystal's electronic permittivity, and is half way between at 0.4 Å.", "At each structure's end our DFT code searched for a lower electronic state, with the net spin free. The atoms were held in that search, so it can miss a state that is lower only once they have moved. At a charge of +2 the state that counts is that search's, with opposed moments and no net spin, and lies 0.45 eV below the state with no net spin from which the search began, which is part of its gain on relaxing. At a charge of −2 it found a state 0.81 eV lower, with a net moment of 0.0 μB, which isn't counted, since a carrier is in a band or a wide orbital there, which gains too much by exchange with itself in so small a cell.", "At a charge of +2 the defect was also relaxed from the structure and spin that it has in HSE06, which gave no clearly lower state that it holds tightly. At a charge of 0 the defect was also relaxed from the structure and spin that it has in HSE06, which gave no clearly lower state that it holds tightly.", "With r²SCAN, VASP also relaxed the states that are stable or nearly so in a larger supercell, of 140 atoms whose images lie 13.6 Å apart, and corrected them likewise. That changed their energies by +0.10 eV at +2, −0.04 eV at +1 and +0.10 eV at 0. In that cell they and the perfect crystal were last relaxed with four k-points in place of one, which by itself changed their energies by up to 0.04 eV, except that a state with a trapped or a widely spread carrier kept one, and takes that change from a state without it. In the larger cell the electron gains nothing by trapping itself. DD-RSH-CAM wasn't run in that cell, and its energies at those charges are given the same changes. A still larger cell might move a level by up to as much again, either way. Any other charge takes the change of the nearest one that was repeated without a trapped carrier. Where its own electron is spread and not trapped, that state takes the change of the one without it.", "As the Fermi level rises through the gap, the defect's charge goes from +2 to 0. (+2/0) lies 0.61 eV above the valence-band top and 0.07 eV below the conduction-band bottom. It takes more than one electron at once, but there the charge +1 lies 0.05 eV higher by a hydrogen-like estimate, so near that a negative U isn't shown. No negative state was found to be stable in the gap (though the crossing (0/−1) lies only 0.17 eV inside the conduction band).", "Counting from the valence-band top, the study from r²SCAN's energies, in HSE06's gap of 0.7 eV, has (+2/+1) at 0.34 eV; (+1/0) at 0.62 eV. That puts (+2/+1) 0.34 eV and (+1/0) 0.05 eV below HSE06's conduction-band bottom.", "At a charge of 0, with two unpaired electrons and 81% of the atoms' spin on one Cu and one N, it has 3 N at 1.97 to 2.00 Å, where In had 4 N at 2.16 Å (of which 1 N is now 2.87 Å away), and lies 0.4 Å off the site. At a charge of +2, it has 3 N at 1.88 to 1.93 Å, where In had 4 N at 2.16 Å (of which 1 N is now 2.85 Å away), and lies 0.8 Å off the site, and one N atom has moved 2.4 Å off its site, and two N have formed a bond of 1.15 Å.", "In DD-RSH-CAM some of the charge is in a band at a charge of −4, so that state is left out.", "The defect's own relaxation in DD-RSH-CAM gained 0.81 eV at +2, 0.14 eV at +1, 0.48 eV at 0, 0.06 eV at −1 and 0.15 eV at −2.", "Where Cu has a partly filled d or f shell, its levels are less sure, since its starting structures and spins come from semilocal functionals, and a hybrid too can misplace such a shell.", "A charge of +1 came out stable in r²SCAN, and here its energy is only an estimate, so the level that skips it may be false.", "The search can miss holes that are trapped on separate anions, and the hybrid was given a further start for them only where its notes say so, on one choice of atoms. So a state with several holes may lie lower than any here, by some tenths of an eV or more, which would move or add levels on the valence band's side."]}, "run_times": ["HSE06 single point, with a search for lower states, in our DFT code (72 atoms): 283 s on 8 vCPUs (AMD EPYC).", "HSE06 relaxation, with a search for lower states, in our DFT code, 10 runs (72 atoms): 118 to 4,895 s each on 8 vCPUs (AMD EPYC, Intel Xeon).", "HSE06 band edges of the host in our DFT code (4 atoms): 7 s on 16 vCPUs (AMD EPYC).", "HSE06 relaxation of the host's own cell in our DFT code (4 atoms): 11 s on 8 vCPUs (AMD EPYC).", "DD-RSH-CAM single point, with a search for lower states, in our DFT code (72 atoms): 389 s on 8 vCPUs (AMD EPYC).", "DD-RSH-CAM relaxation, with a search for lower states, in our DFT code, 10 runs (72 atoms): 257 to 15,874 s each on 8 vCPUs (AMD EPYC, Intel Xeon).", "DD-RSH-CAM band edges of the host in our DFT code, 2 runs (4 atoms): 10 to 19 s each on 16 vCPUs (AMD EPYC, Intel Xeon).", "DD-RSH-CAM relaxation of the host's own cell in our DFT code (4 atoms): 12 s on 8 vCPUs (AMD EPYC).", "HSE06 single point of a reference in our DFT code, 2 runs (1 atoms): 15 to 24 s each on 8 vCPUs (AMD EPYC).", "r²SCAN single point, with a search for lower states, in our DFT code, 4 runs (72 atoms): 39 to 189 s each on 8 vCPUs (AMD EPYC, Intel Xeon).", "r²SCAN single point of a reference in our DFT code, 2 runs (1 atoms): 4 to 5 s each on 8 vCPUs (AMD EPYC)."]}